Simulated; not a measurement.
{"formula": "MoRu7", "space_group": "P-6m2", "property": "dilute substitutional solute", "of": {"solute": "Ni"}, "method": {"name": "r²SCAN supercell, relaxed in a fixed cell and corrected for its strain", "program": "dft", "known_error": "In pure non-magnetic metals, plain r²SCAN missed 22 measured heats of solution by 0.13 eV on average and up to 0.5, 32 changes of volume by 0.6 Å³ and up to 3.8, with transition metals' the worst, and 18 bindings with a vacancy by 0.07 eV and up to 0.2, and all three heats at saturation were 0.3 to 0.7 eV too high; no compound was checked."}, "notes": ["One atom of Ni took the place of one of Ru or Mo in a supercell of 48 atoms that repeats every 9.4 Å, and the atoms were relaxed in the fixed cell. Each of four unlike sites was calculated.", "No site between the atoms was calculated. Each relaxation kept its starting symmetry, so a lower form with less would have been missed. Zero-point motion and the entropy of vibrations are left out.", "An element's sites are numbered in the order in which the structure lists them."], "structure": {"cell": {"a": 5.436, "c": 4.293}, "sites": [["Mo", "1a", 0, 0, 0], ["Ru", "1d", "1/3", "2/3", 0.5], ["Ru", "3j", 0.497, 0.503, 0], ["Ru", "3k", 0.8311, 0.1689, 0.5]], "relaxed_in": "r²SCAN", "starting_structure": "an ordered model of a disordered alloy, made by putting other elements into a structure from the Materials Project or the Crystallography Open Database and relaxing it with the learned potential PET-OMat"}, "values": {"replaces": "Ru", "site": ["Ru", "3j", 0.497, 0.503, 0], "heat_of_solution_from_its_element_eV": 0.2, "chemical_potential_of_the_replaced_atom_for_that_heat_from_its_element_eV": -0.02, "heat_of_solution_at_saturation_eV": 0.21, "change_of_volume_Å3_per_solute_atom": -2.6}, "ground_state": {"method": "r²SCAN", "program": "dft", "energy_above_hull_meV_per_atom": 0, "magnetic_order": "none"}, "notes_on_the_results": {"notes": ["Its heat of solution on Ru2 is 0.20 eV, counted from ferromagnetic fcc Ni (space group Fm-3m). That is for the growth of the host that favours the solute most, with a chemical potential, counted from the element at 0 K, of −0.02 eV for Ru, in equilibrium with solid MoRu₃ from the Materials Project. It would be 0.25 eV on Ru3, 0.60 eV on Ru1 and 0.87 eV on Mo, in the growth that favours each. So those differences aren't site preferences. In a growth in which the host is poorest in Ru, the Ni prefers the site of Ru2 to that of Mo by 0.84 eV. In a growth in which the host is poorest in Mo, the Ni prefers the site of Ru2 to that of Mo by 0.65 eV. At saturation the heat on Ru2 is 0.21 eV, with chemical potentials, counted from the elements at 0 K, of 0.00 eV for Ni and −0.01 eV for Ru, in equilibrium with elemental Ni and solid MoNi₃ from the Materials Project. The higher that is, the less dissolves.", "Relaxing moves the nearest atoms: 10 Ru by 0.01 Å inwards on average; 2 Mo by 0.01 Å inwards on average. By the cell's stress and the host's bulk modulus, each atom of Ni would shrink the crystal by 2.6 Å³, or 19% of a mean atom's volume. The Ni has next to no moment."]}, "run_times": {"this_property": ["Choice of a supercell: 3 s on 16 vCPUs (AMD EPYC).", "r²SCAN single point, 3 runs (8 atoms, 1,296 k-points): 19 to 24 s each on 4 vCPUs, summing to 65 s.", "r²SCAN single point, 8 runs (48 atoms): from 61 s (3×3×3 k-mesh, spin-polarised) to 3.8 min (6×6×6 k-mesh) on 16 vCPUs (AMD EPYC), summing to 18 min.", "r²SCAN relaxation in a fixed cell, 16 runs (48 atoms, 3×3×3 k-mesh): from 25 s (4 steps) to 2.5 min (spin-polarised, 5 steps) on 16 vCPUs (AMD EPYC), summing to 22 min.", "Together these used 11 vCPU-hours.", "Its runs, timed or not, include those on the perfect crystal, but not any shared ones behind its elements' energies and its competing phases."]}}